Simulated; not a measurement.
{"formula": "Fe14CoAl", "space_group": "Cmmm", "property": "Bader charges", "method": {"name": "r²SCAN, with Bader's analysis of the density", "program": "our DFT code", "known_error": "In our tests on over 100 crystals, our DFT code's and VASP's mean charges of an element differed by 0.01 e in the median, and by about 0.3 e at most, in perchlorates, where our DFT code's match a calculation with all the electrons."}, "notes": ["Sites are numbered by element in the order of the structure's list, and are given only where an element's atoms differ by 0.05 e or more.", "A Bader charge is not an oxidation state: in a salt it's usually smaller, and in an alloy it also counts how the atoms share the space.", "Our own script averages the atoms' charges, and gives any maximum of the density on a bond between two like atoms of a non-metal or metalloid to those atoms.", "Electrons between the atoms, as in an electride, count as an atom's unless the density has a maximum there.", "The remaining notes are on the crystal's structure and ground state.", "r²SCAN puts the magnetic metals Cr, Fe and Co too low in energy beside many of their compounds, so one that has been made can seem unstable, most of all where that element is among its competing phases.", "r²SCAN can give a metal moments that are too large, or that the real one lacks, and can choose the wrong order."], "structure": {"cell": {"a": 5.775, "b": 8.08, "c": 8.069}, "sites": [["Fe", "2a", 0, 0, 0], ["Fe", "2b", 0.5, 0, 0], ["Fe", "4e", 0.25, 0.25, 0], ["Fe", "4f", 0.25, 0.25, 0.5], ["Fe", "8n", 0, 0.2452, 0.2513], ["Fe", "8o", 0.2583, 0, 0.2485], ["Co", "2c", 0.5, 0, 0.5], ["Al", "2d", 0, 0, 0.5]], "relaxed_in": "r²SCAN", "starting_structure": "a calculated one from the Alexandria database"}, "values": {"mean_charges_e": {"Fe": -0.07, "Co": -0.29, "Al": 1.33}, "charges_of_unlike_sites_e": {"Fe1": 0.03, "Fe2": -0.03, "Fe3": 0.02, "Fe4": -0.28, "Fe5": -0.02, "Fe6": -0.1}, "mean_basin_volumes_Å3": {"Fe": 12.0, "Co": 12.3, "Al": 7.7}}, "ground_state": {"method": "r²SCAN", "program": "our DFT code", "energy_above_hull_meV_per_atom": 11, "magnetic_order": "ferromagnetic"}, "run_times": {"this_property": ["Our DFT code, r²SCAN single point with Bader charges (16 atoms, 1,152 k-points, spin-polarised): 2.2 min on 16 vCPUs (AMD EPYC)."]}}